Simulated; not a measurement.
{"formula": "K2AuSb", "space_group": "Cmcm", "property": "refractive index and optical absorption", "method": {"name": "r²SCAN+rVV10 by independent particles, moved to HSE06's gap, without excitons, local fields, phonons or spin–orbit coupling", "program": "dft", "known_error": "In our tests on 54 crystals with direct gaps over 1.2 eV, it missed the refractive index measured below the gap by 3% on average, while Abbe numbers were about a quarter too high, and absorption near the edge was often only half the measured."}, "notes": ["If p, d or f levels of Au and Sb form a band edge, spin–orbit coupling mixes them, which can brighten a weak or forbidden transition, though not one that parity forbids, and can shrink the spread between polarisations.", "The onsets share the error of HSE06's gap. In our tests on 150 semiconductors to which it gave 1 to 4 eV, HSE06 missed the measured gap by 0.3 eV on average, and was up to about 1 eV too narrow in ionic ones.", "The remaining notes are on the crystal's structure and ground state.", "Without spin–orbit coupling, a narrow gap in r²SCAN+rVV10 of a compound of Sb, Te, Hg or Tl can be too wide as well as too narrow."], "caution": "Some of these results are doubtful; see the notes after them.", "structure": {"cell": {"a": 10.383, "b": 7.841, "c": 6.458}, "sites": [["K", "8g", 0.1701, 0.3329, 0.25], ["Au", "4a", 0, 0, 0], ["Sb", "4c", 0, 0.7308, 0.25]], "relaxed_in": "r²SCAN+rVV10", "starting_structure": "a calculated one from the Materials Project"}, "values": {"refractive_index_at_long_wavelengths": 2.76, "electronic_permittivity": 7.62, "refractive_index_at_589_nm": 3.64, "refractive_index_at_589_nm_by_polarisation": {"along a": 2.71, "along b": 4.25, "along c": 3.79}, "birefringence_at_long_wavelengths": 0.647, "birefringence_at_589_nm": 1.539, "abbe_number": null, "onset_of_direct_absorption_at_1_per_μm_eV": 1.86, "onset_above_band_gap_eV": 0.39, "onset_of_direct_absorption_at_10_per_μm_eV": 2.37, "direct_absorption_at_589_nm_per_μm": 3.4, "efficiency_of_an_ideal_solar_cell_0.5_μm_thick_by_direct_absorption_percent": 20.6}, "ground_state": {"method": "r²SCAN+rVV10", "program": "dft", "energy_above_hull_meV_per_atom": 0, "magnetic_order": "none"}, "notes_on_the_results": {"notes": ["Every transition is moved up by 0.31 eV, which makes the least direct gap 1.59 eV, as in HSE06. The band gap in HSE06 is 1.47 eV, and without phonons nothing is absorbed between the two.", "The transition across r²SCAN+rVV10's least direct gap, at Γ, is weak: its Kane energy 2|p|²/m is 0.38 eV, as a mean over polarisations (1.1 along a, 0.00 along b and 0.00 along c). The first transition at that point whose mean Kane energy is 1 eV or more lies 0.48 eV higher.", "Some polarisation reaches 1 per μm at 1.65 eV, and at 2.12 eV all of them do, a spread of 0.47 eV. By axis, it is first reached at 1.65 eV along a, 2.05 eV along b and 2.12 eV along c.", "Up to 9 eV, the mean ε₂, smoothed, has a peak of 19 at 3.0 eV.", "Light of 589 nm lies above the direct gap, so the index there is the real part of a complex one, which we haven't tested and which can change fast with the wavelength. The mean index rises by 0.6972 from 656 to 486 nm, for an Abbe number of 3.8, which doesn't count, since the crystal absorbs at or near those wavelengths.", "Sunlight (AM1.5G) offers 30.1 mA/cm² above the band gap of 1.47 eV, of which a film 500 nm thick on a mirror, with no reflection at its front, absorbs 19.3 by direct transitions. With only the radiative loss of a perfect absorber with that gap, a film's efficiency would be 20.6%.", "Spin–orbit coupling, which is left out, narrows the least direct gap by 0.08 eV, and may move the onsets by as much."]}, "run_times": {"this_property": ["HSE06 single point with band energies (8 atoms, 64 k-points, bands at 1 k-point): 28 s on 16 vCPUs (AMD EPYC).", "r²SCAN+rVV10 single point with independent-particle optics, 2 runs (8 atoms, 72 k-points): 16 s (1 k-point for the optics, 14 empty bands) and 2.4 min (46 empty bands) on 4 vCPUs (AMD EPYC).", "Together these used 18 vCPU-minutes."]}}